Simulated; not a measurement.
{"formula": "CoNb2O6", "space_group": "C2/m", "property": "relaxed structure and formation energy", "method": {"name": "r²SCAN+U (U = 2.3 eV on Co)", "program": "dft", "known_error": "On oxides and halides with a U in our tests, it missed measured formation enthalpies by 0.03 eV per atom and volumes by 1% on average. Its competing phases and elements may have used any of our builds. Put on one zero, their energies agreed within 0.13 meV per atom in nine of ten, but about one magnetic run in fifty ended in another state."}, "notes": ["A learned potential took the relaxation's first steps, and DFT finished it. No distortion of lower symmetry was looked for, except any that an order of spins or orbitals brings, so the crystal may be unstable against one.", "The hull is built from a list of measured and predicted phases of these elements, in the same method. Most of those were relaxed by a learned potential and then loosely by DFT, which in a few left the potential's cell as it was.", "The energies of the metals with a U, and of O₂, F₂ and Cl₂, each have a shift that is fitted to measured formation enthalpies.", "A label such as Nb1 counts that element's sites, in the structure's order.", "The formation energy is relative to Co's fitted energy, bcc Nb and O₂'s fitted energy.", "The relaxed crystal is itself among the listed phases, one from the Materials Project.", "Its gap is called direct or indirect in the zone of the magnetic cell, which is twice as large as the crystal's primitive cell and folds its bands.", "In our tests on oxides, the gap in r²SCAN with a U missed measured ones by 0.5 eV on average, and was about as often too wide as too narrow.", "r²SCAN+U can choose the wrong magnetic order, or give one to a crystal that really has none."], "caution": "Some of these results are doubtful; see the notes after them.", "values": {"formation_energy_eV_per_atom": -2.613, "energy_above_hull_meV_per_atom": 51, "band_gap_eV": 2.01, "gap_is_direct": false, "least_direct_gap_eV": 2.03, "density_g_per_cm3": 5.46, "volume_Å3_per_atom": 11.51, "magnetic_order": "antiferromagnetic", "kind_of_order_is_decided_in_this_method": true, "net_moment_μB_per_formula_unit": 0.0, "dimensions_of_bonding": 3, "is_polar": false, "nearest_neighbours_Å": {"Nb–O": 1.83, "Co–O": 2.04}, "neighbours": {"Co": "6 O (1 at 2.04, 3 at 2.09 and 2 at 2.12 Å) [CoO₆ octahedron, angles 79 to 100°]", "Nb1, Nb2 and Nb3": "6 O at 1.83 to 2.13 Å [NbO₆ octahedron, uneven bonds, angles 79 to 100°]", "O1": "3 Nb (1 at 2.06 and 2 at 2.07 Å)", "O2 and O3": "2 Nb at 1.95 to 2.13 Å and 1 Co at 2.12 Å", "O4": "1 Nb at 1.83 Å and 2 Co at 2.04 and 2.09 Å", "O5": "2 Nb at 1.97 and 1.99 Å and 1 Co at 2.09 Å"}, "shortest_distances_of_other_pairs_Å": {"Nb–Nb": 3.03, "Co–Nb": 3.07, "Co–Co": 3.1}, "lowest_mixture_of_other_formulas": [{"formula": "Nb2O5", "space_group": "C2/c", "share_of_atoms": 0.583, "formation_energy_eV_per_atom": -2.995, "structure_is_from": "the Materials Project"}, {"formula": "Co4Nb2O9", "space_group": "P-3c1", "share_of_atoms": 0.417, "formation_energy_eV_per_atom": -2.091}], "energy_above_that_mixture_meV_per_atom": 5}, "measured": ["Measured on CoNb2O6 (Pbcn): density 5.56 g/cm³.", "Measured on Nb2CoO6 (Pbcn): volume 11.32 Å³/atom (diffraction)."], "structure": {"cell": {"a": 9.055, "b": 6.736, "c": 7.344, "beta": 112.31}, "sites": [["Co", "4i", 0.3334, 0, 0.3306], ["Nb", "2a", 0, 0, 0], ["Nb", "2c", 0, 0, 0.5], ["Nb", "4i", 0.3342, 0, 0.8138], ["O", "4g", 0, 0.3057, 0], ["O", "4i", 0.0892, 0, 0.2912], ["O", "4i", 0.2209, 0, 0.02], ["O", "4i", 0.4333, 0, 0.638], ["O", "8j", 0.1676, 0.1896, 0.6605]], "relaxed_in": "r²SCAN+U (U = 2.3 eV on Co)", "before_relaxation": {"source": "a calculated one from the Materials Project", "space_group": "C2/m", "cell": {"a": 9.164, "b": 6.855, "c": 7.448, "beta": 112.66}, "sites": [["Co", "4i", 0.3344, 0, 0.331], ["Nb", "2a", 0, 0, 0], ["Nb", "2c", 0, 0, 0.5], ["Nb", "4i", 0.3342, 0, 0.8144], ["O", "4g", 0, 0.3056, 0], ["O", "4i", 0.0912, 0, 0.2922], ["O", "4i", 0.2221, 0, 0.0219], ["O", "4i", 0.4325, 0, 0.6363], ["O", "8j", 0.1669, 0.1906, 0.6623]]}}, "notes_on_the_results": {"notes": ["Through its 6 O, Co shares edges with 1 Co and 1 Nb, and corners with 8 Nb. Through its 6 O, Nb1 shares edges with 2 Co, and corners with 8 Nb (Nb–O–Nb 129 to 136°). Through its 6 O, Nb2 shares edges with 2 Nb, and corners with 6 Co and 2 Nb (Nb–O–Nb 136°). Through its 6 O, Nb3 shares edges with 2 Nb, and corners with 5 Co and 3 Nb (Nb–O–Nb 129 to 135°).", "The crystal lies 51 meV per atom above another structure of this formula, a measured one (COD 8103680) in space group Pbcn. That structure has a formation energy of −2.664 eV per atom and 11.4 Å³ per atom, and is listed with 36 atoms in its primitive cell. On its own mesh of k-points, that structure's gap is 2.9 eV in r²SCAN+U (a full calculation may find another magnetic order, and a gap that differs by about 1 eV).", "Occupations of the d shells' natural orbitals, out of 1 for each spin, with U = 2.3 eV on Co: Co, majority 1.00 × 3, 0.99, 0.98 and minority 0.99 × 2, 0.12, 0.11, 0.04.", "The electrons with a U may settle in several states, and this is the lowest that a search found in this cell. The orbitals with a U have less symmetry than the starting structure, and the atoms were free to follow."]}, "run_times": {"relaxation_and_ground_state": ["The learned potential PET-OMat, first guess at the structure, which DFT may not use (18 atoms): 11 s on 4 vCPUs (AMD EPYC).", "r²SCAN+U single point, 3 runs (18 atoms, 48 k-points): from 31 s to 1.9 min (both of those: spin-polarised) on 4 vCPUs (Intel Xeon), summing to 3.0 min.", "r²SCAN+U single point, 19 runs (spin-polarised): from 10 s (18 atoms, 48 k-points, light settings) to 2.5 min (36 atoms, 96 k-points) on 16 vCPUs (Intel Xeon), summing to 12 min.", "r²SCAN+U search for the lowest filling of the orbitals (18 atoms, 16 k-points, spin-polarised, light settings): 6.6 min on 4 vCPUs (Intel Xeon).", "r²SCAN+U search for the lowest filling of the orbitals (36 atoms, 12 k-points, spin-polarised, light settings): 16 s on 16 vCPUs (Intel Xeon).", "r²SCAN+U relaxation, 7 runs (18 atoms): from 23 s (48 k-points, 9 steps) to 3.6 min (245 k-points, 17 steps) on 16 vCPUs (Intel Xeon), summing to 9.0 min.", "r²SCAN+U single point with band energies, 2 runs (36 atoms, 96 k-points, spin-polarised): 1.8 min (bands at 60 k-points) and 2.9 min (bands at 130 k-points) on 16 vCPUs (Intel Xeon).", "Together these used 7.4 vCPU-hours."]}}